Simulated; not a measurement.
{"formula": "VOF2", "space_group": "Cc", "property": "refractive index and optical absorption", "method": {"name": "r²SCAN+U by independent particles, moved to HSE06's gap, without excitons, local fields, phonons or spin–orbit coupling", "program": "dft", "known_error": "We have no test on magnets, and in our tests on 54 other crystals with direct gaps over 1.2 eV, it missed the refractive index measured below the gap by 3% on average."}, "notes": ["In a magnet one shift for all transitions is crude, and those within an ion's own shell, which colour many such crystals, are missing.", "The onsets share the error of HSE06's gap. In our tests on seven magnetic oxides of Ti or V, HSE06's gap was 0.9 to 2.2 eV wider than the measured one.", "Coordinates of k are in the reciprocal axes of the conventional cell.", "The remaining notes are on the crystal's structure and ground state.", "In our tests on five chlorides and bromides, the gap in r²SCAN with a U was up to 1.5 eV too narrow. We have tested no fluoride, whose gap may be several eV too narrow.", "r²SCAN+U can choose the wrong magnetic order, or give one to a crystal that really has none.", "A U can give moments to a compound with one d electron that really has none, as it does the metal SrVO₃, and VO₂, whose ions really pair."], "structure": {"cell": {"a": 8.857, "b": 5.093, "c": 13.178, "beta": 90.46}, "sites": [["V", "4a", 0, 0.0117, 0], ["V", "4a", 0.1656, 0.4723, 0.1649], ["V", "4a", 0.3226, 0.0318, 0.8339], ["O", "4a", 0.1082, 0.2008, 0.0706], ["O", "4a", 0.2728, 0.2981, 0.2377], ["O", "4a", 0.3578, 0.2769, 0.9088], ["F", "4a", 0.0206, 0.301, 0.5765], ["F", "4a", 0.1541, 0.1151, 0.4084], ["F", "4a", 0.1819, 0.199, 0.7412], ["F", "4a", 0.3145, 0.4002, 0.5702], ["F", "4a", 0.4539, 0.2227, 0.3982], ["F", "4a", 0.4773, 0.0978, 0.7353]], "relaxed_in": "r²SCAN+U (U = 1 eV on V)", "starting_structure": "a calculated one from the Materials Project"}, "values": {"refractive_index_at_long_wavelengths": 1.85, "electronic_permittivity": 3.44, "refractive_index_at_589_nm": 1.92, "refractive_index_at_589_nm_by_polarisation": {"at 36° from a": 1.68, "along b": 1.98, "at 37° from c": 2.07}, "birefringence_at_long_wavelengths": 0.341, "birefringence_at_589_nm": 0.392, "abbe_number": 17, "onset_of_direct_absorption_at_1_per_μm_eV": 3.32, "onset_above_band_gap_eV": 0.06, "onset_of_direct_absorption_at_10_per_μm_eV": 3.56, "direct_absorption_at_589_nm_per_μm": 0, "efficiency_of_an_ideal_solar_cell_0.5_μm_thick_by_direct_absorption_percent": 2.1}, "ground_state": {"method": "r²SCAN+U", "program": "dft", "energy_above_hull_meV_per_atom": 19, "magnetic_order": "ferrimagnetic"}, "notes_on_the_results": {"notes": ["Every transition is moved up by 1.56 eV, which makes the least direct gap 3.27 eV, as in HSE06. The band gap in HSE06 is 3.25 eV, and without phonons nothing is absorbed between the two.", "The transition across r²SCAN+U's least direct gap, at a point near k = (0.88, 0.12, 0.13), is weak: its Kane energy 2|p|²/m is 0.01 eV, as a mean over polarisations. The first transition at that point whose mean Kane energy is 1 eV or more lies 2.98 eV higher.", "Some polarisation reaches 1 per μm at 3.29 eV, and at 3.42 eV all of them do, a spread of 0.13 eV. The first polarisation lies nearly perpendicular to the bc plane and the last at 23° from c, 73° apart.", "Up to 10 eV, the mean ε₂, smoothed by 0.1 eV, has peaks of 2.1 at 3.7 eV, 5.3 at 6.3 eV and 3.9 at 7.5 eV.", "The remaining notes are on the crystal's structure and ground state.", "The crystal lies 19 meV per atom above another structure of this formula, one from our own calculations in space group Cc too but with its atoms arranged differently."]}, "run_times": {"this_property": ["HSE06 single point with band energies (24 atoms, 30 k-points, bands at 7 k-points, spin-polarised): 91 s on 16 vCPUs (AMD EPYC).", "r²SCAN+U single point with independent-particle optics (24 atoms, 120 k-points, 60-point k-mesh for the optics, 197 bands, k·p interpolation between the k-points, spin-polarised): 84 s on 16 vCPUs (AMD EPYC).", "r²SCAN+U single point with independent-particle optics (24 atoms, 120 k-points, 1 k-point for the optics, 64 empty bands, spin-polarised): 84 s on 16 vCPUs (AMD EPYC).", "Together these used 69 vCPU-minutes."]}}